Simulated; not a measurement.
{"formula": "La2MgGeO6", "space_group": "R-3", "property": "point defect", "of": {"defect": "Sb on Ge's site"}, "method": {"name": "HSE06 supercell at one k-point, with the atoms held where r²SCAN left them after a search in PBEsol, and corrected for its size", "program": "VASP 6.6.1, with our DFT code for the band gap and the permittivities, and pydefect 0.10.1 for the correction", "known_error": "Twenty donors' levels were 0.13 eV from measured ones on average, but the eight deeper than 0.1 eV were 0.3 off and the worst 1.2."}, "notes": ["Charges from +1 to −3 were calculated, in a supercell of 70 atoms whose images lie 9.5 Å apart. There, at one mean-value k-point, away from Γ, VASP relaxed 15 defect structures with PBEsol, and then, with r²SCAN, the best at each charge that the defect held. A relaxation stops, often at its first step in the second functional, once it is predicted to gain under 4 meV more in the first or 8 meV in the second, and that gain is counted. One that runs out of steps may have up to 50 meV left. The size correction (after Kumagai and Oba) uses a static permittivity of 22 to 33 by axis.", "VASP then ran HSE06 on six of the defect's structures and on the perfect cell, with the atoms held. Those are the states that were stable in r²SCAN or might become so, and the hybrid hasn't tested any other charge. The valence-band top is the perfect cell's highest level, moved by r²SCAN's step from its k-point to the true top, and the gap of 6.0 eV is HSE06's by our DFT code.", "Only the nearest neighbours are listed, so longer bonds may be left out.", "The remaining notes are on the crystal's structure and ground state.", "The gap in r²SCAN is typically 20 to 30% too narrow, by our tests."], "caution": "Some of these results are doubtful; see the notes after them.", "structure": {"cell": {"a": 5.521, "c": 13.334}, "sites": [["La", "6c", 0, 0, 0.2506], ["Mg", "3a", 0, 0, 0], ["Ge", "3b", 0, 0, 0.5], ["O", "18f", 0.0148, 0.4494, 0.2477]], "relaxed_in": "r²SCAN", "starting_structure": "a measured one from the Crystallography Open Database"}, "values": {"host_band_gap_eV": 6.0, "stable_charges": [1, -1, -2, -3], "transition_levels": [{"charges": "+1/-1", "above_valence_band_eV": 4.74, "below_conduction_band_eV": 1.26}, {"charges": "-1/-2", "above_valence_band_eV": 5.82, "below_conduction_band_eV": 0.17}, {"charges": "-2/-3", "above_valence_band_eV": 5.9, "below_conduction_band_eV": 0.1}]}, "ground_state": {"method": "r²SCAN", "program": "our DFT code", "energy_above_hull_meV_per_atom": 0, "magnetic_order": "none"}, "notes_on_the_results": {"notes": ["As the Fermi level rises through the gap, the defect's charge goes from +1 to −1, then −2, then −3. (+1/−1) lies 4.74 eV above the valence-band top and 1.26 eV below the conduction-band bottom. It takes more than one electron at once (negative U), and there the charge 0 lies 0.65 eV higher. (−1/−2) lies 5.82 eV above the valence-band top and 0.17 eV below the conduction-band bottom. (−2/−3) lies 5.90 eV above the valence-band top and 0.10 eV below the conduction-band bottom.", "Counting from the valence-band top, the study from r²SCAN's energies, in the same gap, has (+1/−1) at 4.75 eV; (−1/−2) at 5.73 eV; (−2/−3) at 5.84 eV. Not all of that study's levels are settled.", "At a charge of +1, it has 6 O at 1.96 Å, where Ge had 6 O at 1.89 Å. At a charge of −1, it has 6 O at 2.08 to 2.21 Å, where Ge had 6 O at 1.89 Å. At a charge of −2, with one unpaired electron and 64% of the atoms' spin on two La, it has 6 O at 2.08 to 2.27 Å, where Ge had 6 O at 1.89 Å, and 3 O atoms have moved 0.6 to 0.8 Å off their sites. At a charge of −3, it has 6 O at 2.10 to 2.39 Å, where Ge had 6 O at 1.89 Å, and lies 0.3 Å off the site, and 3 O atoms have moved 0.7 to 0.8 Å off their sites.", "Much of the conduction-band bottom lies on La, whose 4f levels r²SCAN misplaces, so the defect's levels are less sure than usual. That near the conduction-band bottom, and at so high a charge, (−1/−2) and (−2/−3) may not lie in the gap at all, given the error of the correction for the cell's size. Not every starting structure settled in the search for a distortion that traps an electron at a charge of +1, so a lower state at a charge of 0 may have been missed.", "The charge −2 is stable by only 0.04 eV, which is within this method's error, so it may not be stable at all. HSE06 often makes so wide a gap too narrow, by a few tenths of an eV or, in the widest, by over 2 eV, so levels may lie further from one edge or both than is given, and one just inside the true gap may be missed.", "The remaining notes are on the crystal's structure and ground state.", "The crystal's relaxation began in space group R3 with 10 atoms in the primitive cell, and ended within 0.03 Å of the higher symmetry of space group R-3."]}, "run_times": {"this_property": ["Our DFT code, r²SCAN single point, 2 runs (10 atoms): 4 s (80 k-points) and 6 s (7×7×7 k-mesh) on 4 vCPUs (AMD EPYC).", "Our DFT code, HSE06 single point with band energies (10 atoms, 50 k-points, bands at 3 k-points): 28 s on 16 vCPUs (AMD EPYC).", "Our DFT code, r²SCAN single point with band energies (10 atoms, 162 k-points, bands at 4 k-points): 7 s on 4 vCPUs (AMD EPYC).", "Our DFT code, r²SCAN DFPT Γ-point phonons, permittivity and Born charges with their ground state (10 atoms, 80 k-points, further k-points of its own for the field's response): 17 s on 16 vCPUs (AMD EPYC).", "pydefect, finite-size charge corrections, 28 runs: 2 to 5 s each on 4 vCPUs, summing to 64 s.", "Its runs, timed or not, include those on the perfect crystal, and the semilocal search for the defect's structures."]}}